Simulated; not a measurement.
{"formula": "TiV2Au", "space_group": "P4_2/mmc", "property": "plasma frequency and Fermi velocity", "method": {"name": "r²SCAN", "program": "The DFT code and BoltzTraP2 26.3.1", "known_error": "In our tests on 28 metals, its plasma frequencies missed the measured ones by 13% in the median and were mostly too high, most of all in the magnets Fe and FeSn, at 1.7 and 2.6 times the measured."}, "notes": ["BoltzTraP2 interpolated the bands from 285 irreducible k-points. The sums over the Fermi surface are at 300 K, without spin–orbit coupling, averaged over magnetic domains. The plasma frequency is Drude's, unscreened. All electrons are taken to have one mean free path λ, which isn't calculated. Correlations that make electrons heavier are left out.", "These are the figures of the magnetic order that is given, and can change much with that order.", "The remaining notes are on the crystal's structure and ground state.", "r²SCAN can give a metal moments that are too large, or that the real one lacks, and can choose the wrong order."], "structure": {"cell": {"a": 4.948, "c": 4.99}, "sites": [["Ti", "2e", 0, 0, 0.25], ["V", "4k", 0.249, 0.5, 0.5], ["Au", "2c", 0, 0.5, 0]], "relaxed_in": "r²SCAN", "starting_structure": "a calculated one from the Open Quantum Materials Database"}, "values": {"plasma_frequency_eV": 2.37, "rms_fermi_velocity_1e5_m_per_s": 1.89, "resistivity_times_mean_free_path_1e-16_ohm_m2": 18.2, "lowest_plasma_frequency_eV": 2.21, "highest_plasma_frequency_eV": 2.67, "resistivity_times_mean_free_path_along_best_axis_1e-16_ohm_m2": 14.8, "resistivity_times_mean_free_path_along_worst_axis_1e-16_ohm_m2": 20.7}, "ground_state": {"method": "r²SCAN", "program": "dft", "energy_above_hull_meV_per_atom": 14, "magnetic_order": "antiferromagnetic"}, "notes_on_the_results": {"notes": ["The plasma frequency is 2.21 eV in the ab plane and 2.67 along c, with a root mean square of 2.37. On their own k-mesh, these sums have 0.93 states per eV and atom at the Fermi level.", "The resistivity times λ is 20.7 × 10⁻¹⁶ Ω m² in the ab plane and 14.8 along c, with a harmonic mean of 18.2."]}, "run_times": {"this_property": ["r²SCAN single point with band energies, 3 runs (8 atoms, 700 k-points, spin-polarised): from 30 s (bands at 111 k-points) to 72 s (bands at 320 k-points) on 16 vCPUs (Intel Xeon), summing to 2.2 min.", "BoltzTraP2, band interpolation and Boltzmann transport, 2 runs (8 atoms, 12 bands): 5 s (285 irreducible k-points) and 6 s (111 irreducible k-points) on 4 vCPUs (AMD EPYC).", "Together these used 36 vCPU-minutes."]}}